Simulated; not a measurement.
{"material": "amorphous Hf₅₆La₂₇Si₁₇ oxynitride with 34% N", "nominal_atomic_percent": {"Hf": 21.59, "La": 10.41, "N": 20.89, "O": 40.56, "Si": 6.55}, "how_its_cells_were_made": "The learned potential PET-MAD-S 1.6 cooled 6 melts of about 99 atoms (starting temperature 4400 to 4500 K) at 96 to 99 K/ps, with its pressure corrected to DFT's, to 45% of their starting temperature, and then to 300 K in a few ps. VASP, in r²SCAN+rVV10 without spin, then relaxed each glass's atoms and volume at 0 K. Springs kept the hot anions from pairing. So fast a quench leaves more disorder than a real glass has, and the composition may really crystallise or unmix.", "cells": 6, "density": {"method": "The volume that VASP's r²SCAN+rVV10 gave after the learned potential's quench.", "known_error": "It was 4% from the measured density (root mean square) in 45 oxide glasses and dense films.", "g_per_cm3": 7.75}, "thermal_conductivity": {"method": "Calculated by the harmonic theory of Allen and Feldman, in r²SCAN+rVV10 without spin, by our plane-wave PAW DFT code. That relaxed each cell's atoms again at its volume, to 0.003 eV/Å, and found its force constants by perturbation theory, at 500 eV and Γ. They were interpolated to 4×4×4 wavevectors, with the long-ranged forces of the Born charges. A mode's diffusivity sums its couplings to the others by the heat flux, and we gave that sum's delta function a Gaussian's standard deviation of 1.1 to 1.2 meV, which is four spacings of the lower half of the modes. The modes have Bose–Einstein statistics, and the structure is frozen at every temperature. Anharmonicity, the long free paths of sound waves, any electrons' heat and a film's interfaces are left out.", "known_error": "It usually reads low, and it failed its check on films. For about 55 bulk oxide glasses at room temperature, it gave a median 0.8 of the measured value, and 0.65 to 1.1 for eight in ten. About a quarter of those were measured as diffusivities, which we multiplied by our own heat capacities. For 19 oxide and nitride films the median was 0.8 too, but that range was 0.5 to 1.6, and it predicted the changes between one laboratory's films no better than assuming none. In–Zn and In–Ga–Zn oxides read 0.45 to 0.75, and no oxide of Hf or Zr could be checked. Other temperatures are nearly unchecked, and the cold values can be much lower still, as Si₃N₄'s was at 100 K.", "numerical_tests": "In tests on three to fourteen oxide cells each, other k-points, a higher cutoff or HSE06 moved the value at 300 K by under 2%. Twice the atoms moved Al₂O₃'s by 2%, and SiO₂'s by −1 ± 8%. VASP's force constants, with our own sum, agreed within 3% in two cells.", "cautions": ["Some of these results are doubtful; see the notes after them."], "at_300_k_w_per_m_k": 0.705, "its_standard_error_over_the_cells": 0.009, "by_cell_at_300_k_w_per_m_k": {"1": 0.707, "2": 0.743, "3": 0.711, "4": 0.682, "5": 0.679, "6": 0.705}, "thermal_diffusivity_at_300_k_mm2_per_s": 0.313, "by_temperature_w_per_m_k": {"100 K": 0.369, "150 K": 0.494, "200 K": 0.588, "250 K": 0.656, "300 K": 0.705, "400 K": 0.766, "500 K": 0.801, "600 K": 0.822}, "notes_on_the_results": {"cautions": ["In cells 1 and 2, the Bragg reflections are near or over our limit for a glass, so there may be some crystalline order."]}}, "minimum_thermal_conductivity": {"method": "Cahill and Pohl's formula, for comparison, with the speeds of sound from Voigt's averages of VASP's r²SCAN+rVV10 elastic constants. For those a learned potential proposed how the ions follow a strain.", "known_error": "For about 75 oxides and nitrides, the value at 300 K was a median 1.0 times the measured one, and 0.7 to 1.6 for eight in ten. Such cells' Young's moduli average about a fifth under the measured ones, so the speeds are probably a tenth low.", "longitudinal_and_transverse_speeds_km_per_s": [4.75, 2.47], "at_300_k_w_per_m_k": 0.85, "at_high_temperature_w_per_m_k": 0.94}, "thermodynamics": {"method": "Our harmonic sums over the same r²SCAN+rVV10 modes of our DFT code, at constant volume.", "known_error": "They weren't checked against measurements. They leave out anharmonicity, expansion, the glass transition and the configurational entropy.", "heat_capacity_j_per_g_k": {"100 K": 0.13, "150 K": 0.187, "200 K": 0.232, "250 K": 0.265, "300 K": 0.29, "400 K": 0.324, "500 K": 0.343, "600 K": 0.356}, "vibrational_entropy_at_300_k_j_per_k_and_mole_of_atoms": 20.9, "zero_point_energy_mev_per_atom": 69.5}, "vibrations": {"method": "Our sums over the same harmonic r²SCAN+rVV10 modes and Allen–Feldman diffusivities of our DFT code, with the cells pooled. A participation ratio is 1 where all atoms share a mode's energy equally.", "known_error": "They weren't checked against measurements. In four cells of various glasses, VASP's wavenumbers agreed within about 5 cm⁻¹ (root mean square). So small a cell describes the lowest band poorly, and overstates a localised mode's participation ratio.", "columns": ["per cent of the modes", "their mean diffusivity in mm²/s", "per cent of the conductivity at 300 K", "their mean participation ratio at Γ", "per cent of the infrared intensity at Γ, by the Born charges of every cell"], "by_wavenumber_per_cm": {"0 to 100": [11.6, 0.498, 24.5, 0.22, 1.2], "100 to 200": [20.3, 0.329, 27.3, 0.28, 6.0], "200 to 300": [13.9, 0.23, 12.2, 0.31, 16.6], "300 to 400": [12.8, 0.289, 12.6, 0.3, 19.4], "400 to 500": [12.0, 0.29, 10.2, 0.29, 16.9], "500 to 600": [10.8, 0.285, 7.6, 0.28, 13.7], "600 to 700": [6.3, 0.275, 3.5, 0.22, 7.3], "700 to 800": [4.8, 0.143, 1.1, 0.12, 5.9], "800 to 900": [4.2, 0.116, 0.6, 0.09, 6.8], "900 to 1000": [2.7, 0.102, 0.3, 0.06, 4.9], "1000 to 1100": [0.6, 0.044, 0.0, 0.03, 1.1], "1100 to 1200": [0.1, 0.046, 0.0, 0.02, 0.1]}}, "dielectric_response": {"method": "Perturbation theory in r²SCAN+rVV10 by our DFT code, on a shifted 2×2×2 mesh, with the ions' part from the harmonic modes at Γ. One soft mode can dominate that part in a cell, so these are medians over every cell.", "known_error": "These weren't themselves checked against measurements. In 356 oxide cells both constants were a median 2% above those of a method in VASP, whose static constant erred by about 25% against measured oxides. That one was 1.6 to 1.8 times too high for five of nine films with much La or Zr, and only 0.4 to 0.6 of the four highest measured constants, those of Nb₂O₅, SrTa₂O₆, LaLuO₃ and a bismuth borate.", "electronic_dielectric_constant": 4.92, "static_dielectric_constant": 22.2, "mean_born_charges_e": {"Hf": 4.67, "La": 4.24, "N": -3.03, "O": -2.55, "Si": 3.34}}, "run_times": ["r²SCAN+rVV10 relaxation, perturbation theory with a field and Allen–Feldman sums in our DFT code, 6 runs (96 to 104 atoms): 658 to 900 s each on 16 vCPUs (AMD EPYC)."]}